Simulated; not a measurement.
{"formula": "ZnIn2S4", "space_group": "Fd-3m", "property": "point defect", "of": {"defect": "Zn vacancy"}, "method": {"name": "HSE06 supercell at one k-point, with the atoms held where r²SCAN left them after a search in PBEsol, and corrected for its size", "program": "VASP 6.6.1, with our DFT code for the band gap and the permittivities, and pydefect 0.10.1 for the correction"}, "notes": ["At a charge of 0 or above, the vacancy's holes can bond the anions around it in many ways. So further starting structures brought those anions together, or moved one towards the empty site. The most promising new structures, if any, were also relaxed in r²SCAN, and count where it finds them clearly lower. A still lower one isn't ruled out.", "The remaining notes are on the crystal's structure and ground state.", "The gap in r²SCAN is typically 20 to 30% too narrow, by our tests."], "caution": "Some of these results are doubtful; see the notes after them.", "values": {"host_band_gap_eV": 2.36, "stable_charges": [4, 2, -2], "further_charges_may_be_stable": true, "transition_levels": [{"charges": "+4/+2", "above_valence_band_eV": 0.96, "below_conduction_band_eV": 1.41}, {"charges": "+2/-2", "above_valence_band_eV": 0.96, "below_conduction_band_eV": 1.4}]}, "structure": {"origin_choice": 2, "cell": {"a": 10.641}, "sites": [["Zn", "8a", 0.125, 0.125, 0.125], ["In", "16d", 0.5, 0.5, 0.5], ["S", "32e", 0.254, 0.254, 0.254]], "relaxed_in": "r²SCAN", "starting_structure": "a calculated one from the Materials Project"}, "ground_state": {"method": "r²SCAN", "program": "our DFT code", "energy_above_hull_meV_per_atom": 0, "magnetic_order": "none"}, "notes_on_the_results": {"notes": ["Charges from +4 to −2 were calculated, in a supercell of 56 atoms whose images lie 10.6 Å apart. There, at one mean-value k-point, away from Γ, VASP relaxed 38 defect structures with PBEsol, and then, with r²SCAN, the best at each charge that the defect held. A relaxation stops, often at its first step in the second functional, once it is predicted to gain under 4 meV more in the first or 8 meV in the second, and that gain is counted. One that runs out of steps may have up to 50 meV left. The size correction (after Kumagai and Oba) uses a static permittivity of 13.0.", "VASP then ran HSE06 on seven of the defect's structures and on the perfect cell, with the atoms held. Those are the states that were stable in r²SCAN or might become so, and the hybrid hasn't tested any other charge. The valence-band top is the perfect cell's highest level, moved by r²SCAN's step from its k-point to the true top, and the gap of 2.4 eV is HSE06's by our DFT code.", "As the Fermi level rises through the gap, the defect's charge goes from +4 to +2, then −2. (+4/+2) lies 0.96 eV above the valence-band top and 1.41 eV below the conduction-band bottom. It takes more than one electron at once, and there the charge +3 lies at most 0.96 eV higher (which is what a free hole adds to the charge of +2), so the size of any negative U isn't known. (+2/−2) lies 0.96 eV above the valence-band top and 1.40 eV below the conduction-band bottom. It takes more than one electron at once (negative U), and there the charge +1 lies 0.47 eV higher, 0 lies 0.62 eV higher and −1 lies 0.49 eV higher.", "Counting from the valence-band top, the study from r²SCAN's energies, in the same gap, has (+4/+2) at 0.81 eV; (+2/−2) at 0.90 eV.", "At a charge of −2, its 4 nearest S (at first 2.38 Å away) move about 0.05 Å outwards. At a charge of +2, one S atom nearby moves 3.0 Å, into the empty site, and then has 3 S at 2.15 to 2.60 Å. At a charge of +4, one S atom nearby moves 2.1 Å, into the empty site, and then has 2 S at 1.98 to 2.08 Å, while one other S atom moves 2.0 Å towards the site, and 4 atoms have between them formed 3 S–S bonds of 1.98 to 2.08 Å.", "At a charge of +2 it has in effect become S on Zn's site beside a vacancy of S. No barrier to that change was calculated, so a plain vacancy may persist, with other levels. Only the nearest neighbours are listed, so longer bonds may be left out."], "on_the_method": {"known_error": "This sort of defect wasn't checked systematically, but donors' levels deeper than 0.1 eV were 0.3 eV from measured ones on average, and anion vacancies' 0.5 eV."}}, "run_times": {"this_property": ["Our DFT code, r²SCAN single point (14 atoms, 3×3×3 k-mesh): 7 s on 4 vCPUs (Intel Xeon).", "Our DFT code, HSE06 single point with band energies (14 atoms, 3×3×3 k-mesh, bands at 1 k-point): 37 s on 16 vCPUs (Intel Xeon).", "Our DFT code, r²SCAN single point with band energies (14 atoms, 4×4×4 k-mesh, bands at 4 k-points): 8 s on 4 vCPUs (Intel Xeon).", "Our DFT code, r²SCAN DFPT Γ-point phonons, permittivity and Born charges with their ground state (14 atoms, 4×4×4 k-mesh, further k-points of its own for the field's response): 37 s on 16 vCPUs (AMD EPYC).", "pydefect, finite-size charge corrections, 52 runs: 2 to 3 s each on 4 vCPUs, summing to 2.0 min.", "Its runs, timed or not, include those on the perfect crystal, and the semilocal search for the defect's structures."]}}